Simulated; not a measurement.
{"material": "amorphous SiO₂/largely crystalline HfO₂ with an oxide layer of 50% Sm and 50% Sr", "family": "dipole layers between amorphous silica and largely crystalline hafnia", "design": {"dopant": "Sm", "codopant": "Sr", "share": 50}, "added_cations_1e14_per_cm2": {"Sm": 3.63, "Sr": 3.63}, "method": "Learned potentials made this structure. NEP89 quenched the two films, and PET-MAD relaxed them, and then, with every mass set to 25 u, melted the middle of the stack at 5000 K, held it at 3200 K for 4.5 ps, cooled it to 1400 K in 9 ps and then to 100 K, and relaxed it. r²SCAN in our DFT code at 500 eV (PAW, Γ point, dipole correction) then relaxed it for up to 12 steps, towards 0.12 eV/Å. Atoms tagged 0 stayed where the potentials put them, and those tagged 2 moved as one body. The undoped stacks' and crystalline oxides' values were calculated beforehand in our DFT code, with the same PAW files. A threshold shift is the vacuum step of a blank, which is the same stack with a layer of HfO₂, less this stack's. The learned potential is poor for open 4f shells, so it melted Y in place of Sm, and only the DFT relaxation tells the two apart. There Sm is trivalent, with its 4f electrons held in the core, so their levels are left out of the gap.", "check_against_measurements": "This method missed its check: for six elements, differences between mean shifts were 0.32 V off, where 0.25 was allowed and predicting no change gives 0.44. That supports a large change's direction, and not its size. The other quantities are unchecked. No measured shift was compared for Sm. Measured with Sr alone, in other stacks: the most negative of five caps of unknown dose (Kirsch et al., Applied Physics Letters, 2008), whose shifts were 0.25 to 0.6 V in size (Sivasubramani et al., VLSI Symposium 2007).", "limits": "There is no silicon channel, gate metal or fixed charge, and the layer was put at the interface by hand. The potentials have no explicit long-range electrostatics. PET-MAD's energies favour large dipoles more than r²SCAN's do, so it probably exaggerates differences between layers. The slab's free faces can set its gap. The melt's height is fixed by an assumed volume for each oxide, which the added thickness mostly repeats.", "note": "This is one small glass. Its step scatters from glass to glass by 0.6 to 1.2 V, depending on the layer, so only the mean of many is a prediction. A state's shares are as our DFT code divides it among the atoms, and another division would give other shares.", "caution": "Some of these results are doubtful; see the notes after them.", "zero_of_the_shifts": "The blank only adds HfO₂ to HfO₂, which should shift nothing, yet its vacuum step lies 0.26 ± 0.05 V from that of the stack with no layer, for an unknown cause. So the zero of these shifts is unsure by about that much, and those from the blank were mostly more negative than the measured ones.", "threshold_shift_of_all_cells_V": {"mean": -0.923, "standard_error": 0.067, "cells": 128, "mean_from_the_stack_with_no_layer": -0.659}, "r2SCAN": {"vacuum_step_hafnia_less_silica_eV": -1.647, "slab_gap_eV": 3.271, "highest_filled_state_shares": {"O": 0.94, "Si": 0.06, "Hf": 0.0, "Sm": 0.0, "Sr": 0.01}, "lowest_empty_state_shares": {"O": 0.41, "Si": 0.0, "Hf": 0.59, "Sm": 0.0, "Sr": 0.0}, "threshold_shift_V": -0.276, "largest_force_left_eV_per_angstrom": 0.118, "dopants": {"Sm": {"effective_coordination_number": 4.7, "oxygen_bond_angstrom": 2.288, "share_of_its_oxygens_on_Si": 0.41, "share_of_its_oxygens_on_Hf": 0.71}, "Sr": {"effective_coordination_number": 5.16, "oxygen_bond_angstrom": 2.524, "share_of_its_oxygens_on_Si": 0.52, "share_of_its_oxygens_on_Hf": 0.57}}, "Si_O_Si_bridges": 42, "oxygens_on_one_Si": 12, "O_O_bonds": 0}, "structure_from_the_learned_potentials": {"cell_angstrom": [10.5, 10.5, 29.0], "elements": "O O O O O Si O Si O O O O Si O Si O Si O Si O O O O Si O Si Si Si O Si O O O Si O Si Si O Si Si O O Si O O Si O Si O O O O O O O Si Si O O O O Si O O O O O O Si O O Si O O O O Hf O Hf Hf Hf Hf O O O O O O O Hf O O O O O O Hf O Hf Hf O O O O O O Hf O O O O Hf O Hf O O O Hf O Hf O O O O Hf O O O O O Hf Hf Hf O O Hf Hf O O Hf O Hf Hf Hf O Sm Sr Sr O O O O O Sm Sr O Sr O Sm O O Sm", "tags": "111010001010100110011111111010010001111111010010001100111010000001000010112111222221212221211121221211112122112121212222221122122212111112112112111111111111111111", "positions_angstrom": [[4.94, 1.83, 10.13], [2.256, 7.794, 9.818], [6.139, 5.684, 11.381], [7.817, 4.798, 7.898], [9.726, 4.617, 12.736], [1.522, 1.25, 6.148], [5.402, 3.393, 7.642], [4.64, 0.647, 6.279], [6.061, 0.011, 12.818], [2.52, 8.545, 5.328], [4.03, 4.296, 9.723], [1.077, 5.396, 6.628], [4.696, 0.417, 9.395], [9.558, 6.74, 7.86], [8.636, 4.002, 6.742], [9.554, 0.796, 9.106], [3.809, 6.128, 16.063], [3.071, 0.876, 6.034], [10.462, 2.067, 8.501], [5.347, 1.514, 15.063], [10.433, 8.974, 10.421], [7.528, 6.861, 9.512], [2.728, 9.766, 15.215], [9.697, 5.691, 11.611], [0.227, 0.831, 11.456], [1.152, 8.022, 11.011], [6.735, 9.868, 11.475], [1.106, 8.886, 6.045], [4.734, 3.576, 12.14], [4.436, 5.568, 5.646], [0.708, 10.421, 5.585], [0.476, 2.824, 9.848], [4.964, 9.688, 5.645], [10.241, 6.297, 6.44], [1.336, 2.779, 5.542], [6.179, 0.27, 14.516], [4.08, 3.026, 10.773], [8.275, 10.308, 11.234], [5.182, 5.11, 12.608], [9.746, 10.452, 10.496], [5.315, 6.632, 16.465], [9.411, 5.165, 10.064], [2.011, 4.146, 6.174], [1.858, 8.672, 12.304], [1.316, 8.785, 7.672], [4.153, 4.334, 8.126], [2.683, 2.245, 10.928], [5.995, 3.208, 6.117], [0.04, 7.7, 5.662], [4.352, 5.691, 7.267], [0.608, 6.562, 11.514], [0.53, 10.356, 18.491], [7.597, 3.036, 6.011], [9.241, 5.176, 5.773], [3.256, 10.116, 9.37], [1.1, 2.243, 11.275], [7.17, 6.87, 11.099], [9.753, 3.099, 7.483], [6.511, 8.254, 11.69], [5.626, 4.54, 5.252], [3.855, 8.33, 7.567], [4.02, 8.399, 5.937], [4.667, 7.1, 5.201], [5.421, 1.825, 5.513], [1.115, 1.322, 7.693], [5.822, 10.032, 10.149], [2.792, 3.655, 7.528], [5.012, 0.698, 7.863], [2.661, 8.774, 8.589], [3.067, 4.83, 5.132], [3.833, 5.972, 12.643], [8.626, 5.834, 8.828], [2.122, 0.522, 20.272], [10.428, 1.953, 17.429], [2.218, 2.081, 23.866], [0.589, 6.617, 14.991], [3.915, 10.2, 19.469], [6.064, 3.067, 20.012], [7.468, 8.478, 23.439], [2.216, 5.892, 22.344], [0.468, 8.48, 23.442], [0.468, 3.228, 23.441], [7.468, 7.005, 22.051], [7.739, 10.086, 18.293], [0.467, 9.73, 21.857], [5.556, 9.364, 15.165], [0.468, 1.757, 22.052], [5.719, 7.333, 23.865], [0.468, 4.48, 21.859], [1.462, 0.409, 16.523], [9.216, 9.772, 23.813], [2.983, 6.831, 17.372], [2.26, 5.848, 20.228], [0.075, 4.982, 17.653], [9.217, 2.081, 23.865], [9.437, 3.4, 19.505], [3.968, 8.478, 23.442], [7.467, 1.756, 22.051], [3.896, 3.291, 19.857], [5.717, 5.892, 22.343], [0.203, 7.309, 18.982], [8.64, 3.997, 15.473], [5.829, 6.046, 20.146], [4.079, 1.739, 18.681], [2.217, 7.332, 23.868], [9.219, 0.827, 20.258], [5.717, 0.643, 22.341], [9.218, 7.331, 23.867], [7.506, 2.3, 17.779], [7.763, 0.338, 14.828], [3.966, 4.478, 21.86], [0.381, 1.766, 19.41], [7.467, 9.729, 21.855], [10.432, 6.903, 16.806], [3.966, 9.728, 21.858], [3.364, 7.328, 15.008], [2.215, 9.773, 23.816], [2.217, 0.643, 22.342], [0.468, 7.006, 22.052], [9.218, 0.644, 22.34], [5.718, 2.082, 23.866], [5.717, 4.524, 23.818], [2.365, 2.047, 16.147], [9.025, 5.804, 20.28], [7.468, 3.228, 23.442], [3.968, 1.756, 22.052], [1.73, 3.278, 19.673], [3.967, 7.005, 22.055], [7.465, 4.479, 21.858], [2.215, 4.523, 23.818], [7.306, 4.616, 19.709], [9.218, 5.892, 22.343], [7.388, 1.21, 19.382], [3.166, 10.081, 17.605], [7.64, 5.041, 17.813], [0.384, 5.097, 19.632], [3.874, 6.666, 19.191], [9.217, 4.522, 23.815], [8.578, 7.507, 16.352], [4.099, 8.757, 16.396], [5.718, 9.774, 23.815], [9.064, 3.483, 17.287], [0.883, 8.964, 19.832], [3.968, 3.228, 23.443], [6.076, 5.18, 13.946], [8.86, 9.83, 16.426], [1.781, 4.936, 13.623], [7.154, 8.226, 19.688], [1.02, 2.86, 12.718], [0.469, 8.778, 16.578], [4.916, 8.458, 18.621], [4.141, 4.66, 18.545], [3.53, 4.635, 15.639], [7.252, 5.772, 15.644], [4.228, 8.294, 12.916], [0.053, 0.204, 15.061], [9.391, 2.342, 13.769], [5.751, 0.274, 20.21], [1.09, 8.68, 14.38], [8.552, 6.821, 11.931], [2.726, 8.42, 19.828], [4.251, 2.694, 16.503]]}, "structure_after_r2SCAN": {"cell_angstrom": [10.5, 10.5, 29.0], "elements": "O O O O O Si O Si O O O O Si O Si O Si O Si O O O O Si O Si Si Si O Si O O O Si O Si Si O Si Si O O Si O O Si O Si O O O O O O O Si Si O O O O Si O O O O O O Si O O Si O O O O Hf O Hf Hf Hf Hf O O O O O O O Hf O O O O O O Hf O Hf Hf O O O O O O Hf O O O O Hf O Hf O O O Hf O Hf O O O O Hf O O O O O Hf Hf Hf O O Hf Hf O O Hf O Hf Hf Hf O Sm Sr Sr O O O O O Sm Sr O Sr O Sm O O Sm", "tags": "111010001010100110011111111010010001111111010010001100111010000001000010112111222221212221211121221211112122112121212222221122122212111112112112111111111111111111", "positions_angstrom": [[4.953, 1.783, 10.171], [2.248, 7.726, 9.751], [6.055, 5.684, 11.324], [7.817, 4.798, 7.898], [9.768, 4.619, 12.685], [1.522, 1.25, 6.148], [5.402, 3.393, 7.642], [4.64, 0.647, 6.279], [5.991, 0.051, 12.678], [2.52, 8.545, 5.328], [4.018, 4.255, 9.716], [1.077, 5.396, 6.628], [4.691, 0.399, 9.384], [9.558, 6.74, 7.86], [8.636, 4.002, 6.742], [9.523, 0.804, 9.059], [3.605, 6.375, 15.905], [3.071, 0.876, 6.034], [10.462, 2.067, 8.501], [5.273, 1.668, 14.847], [10.39, 8.947, 10.292], [7.532, 6.86, 9.513], [2.624, 10.023, 15.039], [9.675, 5.707, 11.588], [0.216, 0.771, 11.4], [1.125, 8.032, 10.9], [6.716, 9.851, 11.4], [1.106, 8.886, 6.045], [4.625, 3.583, 12.128], [4.436, 5.568, 5.646], [0.708, 10.421, 5.585], [0.446, 2.814, 9.854], [4.964, 9.688, 5.645], [10.241, 6.297, 6.44], [1.336, 2.779, 5.542], [6.098, 0.408, 14.349], [4.042, 2.979, 10.756], [8.261, 10.273, 11.169], [5.033, 5.142, 12.519], [9.723, 10.429, 10.421], [5.102, 6.867, 16.342], [9.405, 5.16, 10.057], [2.011, 4.146, 6.174], [1.863, 8.778, 12.103], [1.316, 8.785, 7.672], [4.153, 4.334, 8.126], [2.658, 2.171, 10.861], [5.995, 3.208, 6.117], [0.04, 7.7, 5.662], [4.352, 5.691, 7.267], [0.546, 6.626, 11.486], [0.266, 10.584, 18.301], [7.597, 3.036, 6.011], [9.241, 5.176, 5.773], [3.245, 10.102, 9.382], [1.087, 2.191, 11.255], [7.119, 6.847, 11.083], [9.753, 3.099, 7.483], [6.504, 8.246, 11.679], [5.626, 4.54, 5.252], [3.855, 8.33, 7.567], [4.02, 8.399, 5.937], [4.667, 7.1, 5.201], [5.421, 1.825, 5.513], [1.115, 1.322, 7.693], [5.82, 9.962, 10.062], [2.792, 3.655, 7.528], [5.012, 0.698, 7.863], [2.661, 8.774, 8.589], [3.067, 4.83, 5.132], [3.703, 6.024, 12.496], [8.626, 5.834, 8.828], [1.872, 0.744, 20.099], [10.345, 2.244, 17.284], [1.981, 2.319, 23.703], [0.444, 6.791, 14.838], [3.699, 10.437, 19.309], [5.872, 3.295, 19.802], [7.23, 8.717, 23.276], [1.979, 6.131, 22.181], [0.23, 8.718, 23.278], [0.23, 3.466, 23.278], [7.231, 7.244, 21.888], [7.464, 10.285, 18.226], [0.23, 9.968, 21.694], [5.474, 9.536, 15.057], [0.231, 1.995, 21.888], [5.481, 7.572, 23.702], [0.231, 4.718, 21.695], [1.36, 0.676, 16.349], [8.978, 10.011, 23.649], [2.742, 7.058, 17.2], [2.042, 6.089, 20.067], [-0.106, 5.213, 17.52], [8.979, 2.319, 23.702], [9.241, 3.635, 19.359], [3.731, 8.717, 23.279], [7.229, 1.994, 21.888], [3.657, 3.551, 19.692], [5.479, 6.13, 22.18], [-0.007, 7.552, 18.857], [8.526, 4.171, 15.322], [5.598, 6.274, 19.987], [3.843, 1.985, 18.554], [1.98, 7.57, 23.704], [9.005, 1.062, 20.102], [5.479, 0.881, 22.178], [8.98, 7.57, 23.703], [7.385, 2.436, 17.591], [7.682, 0.487, 14.634], [3.728, 4.716, 21.697], [0.179, 2.0, 19.262], [7.23, 9.968, 21.692], [10.372, 7.137, 16.662], [3.728, 9.967, 21.695], [3.202, 7.569, 14.834], [1.978, 10.012, 23.652], [1.979, 0.882, 22.179], [0.23, 7.245, 21.889], [8.98, 0.882, 22.177], [5.48, 2.321, 23.703], [5.479, 4.762, 23.654], [2.244, 2.297, 15.884], [8.785, 6.056, 20.115], [7.23, 3.466, 23.278], [3.73, 1.994, 21.889], [1.521, 3.518, 19.547], [3.73, 7.243, 21.892], [7.228, 4.718, 21.695], [1.977, 4.761, 23.655], [7.085, 4.858, 19.554], [8.98, 6.131, 22.179], [7.165, 1.445, 19.25], [3.014, 10.337, 17.438], [7.43, 5.205, 17.646], [0.166, 5.336, 19.488], [3.646, 6.914, 19.013], [8.979, 4.76, 23.652], [8.503, 7.755, 16.285], [3.942, 9.001, 16.224], [5.48, 10.012, 23.651], [8.904, 3.696, 17.141], [0.653, 9.218, 19.668], [3.73, 3.466, 23.279], [5.868, 5.228, 13.887], [8.749, 10.077, 16.397], [1.66, 4.986, 13.557], [6.962, 8.409, 19.534], [1.012, 2.811, 12.69], [0.445, 8.987, 16.434], [4.705, 8.684, 18.488], [3.925, 4.904, 18.377], [3.318, 4.892, 15.475], [7.145, 6.019, 15.485], [4.151, 8.352, 12.732], [-0.057, 0.453, 14.93], [9.308, 2.427, 13.689], [5.507, 0.534, 20.07], [0.936, 8.908, 14.161], [8.472, 6.752, 11.96], [2.491, 8.666, 19.648], [4.183, 2.946, 16.307]]}, "notes_on_the_results": {"known_limit": "Where our DFT code holds a lanthanide's 4f shell in the core, it uses pslibrary's PAW files with an added f projector. That projector was set by agreement with VASP, so a repeat in VASP isn't wholly independent. "}, "run_times": ["melt and quench of 2 cells with the learned potential PET-MAD, 64 runs (162 atoms): 2,085 to 5,682 s each on 4 vCPUs (AMD EPYC, Intel Xeon).", "r²SCAN relaxation in our DFT code, 128 runs (162 atoms): 158 to 825 s each on 16 vCPUs (AMD EPYC, Intel Xeon).", "HSE06 single point in our DFT code, 4 runs (162 atoms): 717 to 1,024 s each on 16 vCPUs (Intel Xeon)."]}